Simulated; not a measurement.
{"formula": "Hf6PdBi2", "space_group": "P-62m", "property": "electric field gradients and quadrupole couplings", "method": {"name": "r²SCAN", "program": "our DFT code", "known_error": "In our tests on 74 crystals, 83 quadrupole couplings of various elements lay typically 10% from the measured ones, and within 25% four times in five, though small ones can be far off."}, "notes": ["The gradients are for atoms at rest. Vzz is the tensor's principal value of largest size. A coupling is the size of eQVzz/h, for the isotope's tabulated quadrupole moment Q (Stone, IAEA, INDC(NDS)-0833, 2021, and for Bi arXiv:2503.19488). A site's number counts its element's sites in the structure's order. The gradients are calculated with harder PAW data than usual, which can change the gradients at elements other than Bi by about a tenth.", "Spin–orbit coupling is left out, which can move the gradients at and beside Hf and Bi. In our tests it moved some heavy elements' by next to nothing, and Bi's in Bi₂Se₃ by over half.", "The gradient at Pd is what is left of large parts that cancel. In our repeats of gradients over 0.3 × 10²¹ V/m² that passed our other checks, our DFT code's and VASP's sizes differed by over a quarter at 3 of 36 sites of Pd and 12 of 55 of Pt."], "caution": "Some of these results are doubtful; see the notes after them.", "structure": {"cell": {"a": 7.865, "c": 3.681}, "sites": [["Hf", "3f", 0.3965, 0, 0], ["Hf", "3g", 0.7533, 0, 0.5], ["Pd", "1a", 0, 0, 0], ["Bi", "2d", "1/3", "2/3", 0.5]], "relaxed_in": "r²SCAN", "starting_structure": "a calculated one from the Open Quantum Materials Database"}, "values": {"sites": {"Hf1": {"Vzz_1e21_V_per_m2": 17.0, "asymmetry": 0.9, "isotope": "177Hf", "quadrupole_coupling_size_MHz": 1384, "highest_NQR_line_MHz": 270}, "Hf2": {"Vzz_1e21_V_per_m2": -10.3, "asymmetry": 0.34, "isotope": "177Hf", "quadrupole_coupling_size_MHz": 838, "highest_NQR_line_MHz": 178}, "Pd": {"Vzz_1e21_V_per_m2": 12.2, "asymmetry": 0.0, "isotope": "105Pd", "quadrupole_coupling_size_MHz": 194, "highest_NQR_line_MHz": 58.3}, "Bi": {"Vzz_1e21_V_per_m2": -1.27, "asymmetry": 0.0, "Vzz_axis": "along c", "isotope": "209Bi", "quadrupole_coupling_size_MHz": 13.0, "highest_NQR_line_MHz": 2.16}}}, "ground_state": {"method": "r²SCAN", "program": "our DFT code", "energy_above_hull_meV_per_atom": 0, "magnetic_order": "none"}, "notes_on_the_results": {"notes": ["By Löwdin's projections, Bi's p orbital along the axis of Vzz holds 1.20 electrons, and the two across it 1.23 each on average. These counts move charge from anions to cations, so they compare only between sites with like neighbours, and to about 0.03 electron. In our tests an imbalance of under 0.2 electron followed the gradient poorly.", "At Hf1, Hf2 and Pd, a coarser mesh of k-points may change the gradient by up to a quarter, or by 0.04 × 10²¹ V/m² where it is small.", "Where the asymmetry is near 1, Vzz's sign and axis say little."]}, "run_times": {"this_property": ["Our DFT code, r²SCAN single point with electric field gradients (9 atoms, 2,662 k-points, 800 eV cutoff): 1.7 min on 16 vCPUs (AMD EPYC).", "Our DFT code, r²SCAN single point with electric field gradients (9 atoms, 1,088 k-points, 800 eV cutoff): 2.9 min on 4 vCPUs (AMD EPYC).", "Our DFT code, r²SCAN single point (9 atoms, 686 k-points): 64 s on 4 vCPUs (AMD EPYC).", "Together these used 43 vCPU-minutes."]}}